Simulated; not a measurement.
{"formula": "Ni2AuIn", "space_group": "P4/mmm", "property": "band gap", "method": {"name": "HSE06, without phonons or spin–orbit coupling", "program": "dft", "known_error": "In our tests HSE06 closed several narrow gaps, of up to 0.3 eV, and an optical one of 0.75 eV. A zero can also be false where the real crystal has a lower symmetry."}, "values": {"band_gap_eV": 0.0, "band_gap_with_spin_orbit_eV": null}, "structure": {"cell": {"a": 4.004, "c": 3.584}, "sites": [["Ni", "2e", 0, 0.5, 0.5], ["Au", "1a", 0, 0, 0], ["In", "1c", 0.5, 0.5, 0]], "relaxed_in": "r²SCAN", "starting_structure": "a calculated one from the Alexandria database"}, "ground_state": {"method": "r²SCAN", "program": "dft", "energy_above_hull_meV_per_atom": 44, "band_gap_eV": 0.0, "band_gap_with_spin_orbit_eV": 0.0, "magnetic_order": "none"}, "notes_on_the_results": {"notes": ["HSE06 with spin–orbit coupling wasn't run, since so plain a metal would have no gap with it either."]}, "run_times": {"this_property": ["HSE06 single point with band energies (4 atoms, 250 k-points, bands at 5 k-points): 14 s on 16 vCPUs (AMD EPYC)."]}}